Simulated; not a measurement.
{"formula": "C4H4ClCuN2S", "space_group": "P-1", "property": "electric field gradients and quadrupole couplings", "method": {"name": "r²SCAN+rVV10", "program": "dft", "known_error": "In our tests on 74 crystals, 83 quadrupole couplings of various elements lay typically 10% from the measured ones, and within 25% four times in five, though small ones can be far off."}, "notes": ["The gradients are for atoms at rest. Vzz is the tensor's principal value of largest size. A coupling is the size of eQVzz/h, for the isotope's tabulated quadrupole moment Q (Stone, IAEA, INDC(NDS)-0833, 2021). A site's number counts its element's sites in the structure's order.", "Our tests had no ²H, and no ¹⁴N in a molecule. Where water or a CH₃, NH₃ or NH₄ group turns, a measured coupling is an average, and can be far smaller.", "The remaining notes are on the crystal's structure and ground state.", "r²SCAN binds monovalent Cu in halides too weakly against divalent Cu and the metal, by 0.3 to 0.5 eV for each Cu atom in our tests against measurement. So it makes the real CuCl, CuBr and CuI unstable, and halides with less Cu too stable.", "r²SCAN+rVV10 puts Cu's and Ag's filled d levels too high, so such a compound's gap is typically 0.6 to 1.1 eV too narrow, and can close."], "caution": "Some of these results are doubtful; see the notes after them.", "structure": {"cell": {"a": 7.234, "b": 7.334, "c": 12.867, "alpha": 84.63, "beta": 83.88, "gamma": 63.87}, "sites": [["Cu", "2i", 0.0514, 0.1835, 0.2546], ["Cu", "2i", 0.1659, 0.0036, 0.8425], ["C", "2i", 0.1046, 0.3911, 0.6842], ["C", "2i", 0.1567, 0.6198, 0.561], ["C", "2i", 0.2634, 0.4708, 0.4896], ["C", "2i", 0.2877, 0.2776, 0.5199], ["C", "2i", 0.2912, 0.9158, 0.0615], ["C", "2i", 0.3315, 0.4025, 0.9804], ["C", "2i", 0.4165, 0.3726, 0.8793], ["C", "2i", 0.4495, 0.2735, 0.0586], ["N", "2i", 0.0796, 0.5832, 0.6557], ["N", "2i", 0.2073, 0.2436, 0.6144], ["N", "2i", 0.3636, 0.8795, 0.9606], ["N", "2i", 0.3985, 0.7848, 0.1389], ["H", "2i", 0.1306, 0.7758, 0.5418], ["H", "2i", 0.2368, 0.0955, 0.6397], ["H", "2i", 0.18, 0.5225, 0.9989], ["H", "2i", 0.3243, 0.5053, 0.414], ["H", "2i", 0.3385, 0.8166, 0.2159], ["H", "2i", 0.3635, 0.1492, 0.4706], ["H", "2i", 0.347, 0.4702, 0.8121], ["H", "2i", 0.3956, 0.2945, 0.1407], ["S", "2i", 0.0136, 0.3363, 0.8041], ["S", "2i", 0.0678, 0.1279, 0.0912], ["Cl", "2i", 0.2523, 0.9214, 0.3641], ["Cl", "2i", 0.3723, 0.8024, 0.7062]], "relaxed_in": "r²SCAN+rVV10", "starting_structure": "a measured one from the Crystallography Open Database"}, "values": {"sites": {"Cu1": {"Vzz_1e21_V_per_m2": 9.45, "asymmetry": 0.58, "Vzz_axis": "at 89° to its shortest bond (to N)", "isotope": "63Cu", "quadrupole_coupling_size_MHz": 50.3, "highest_NQR_line_MHz": 26.5}, "Cu2": {"Vzz_1e21_V_per_m2": 3.84, "asymmetry": 0.81, "Vzz_axis": "at 82° to its shortest bond (to N)", "isotope": "63Cu", "quadrupole_coupling_size_MHz": 20.5, "highest_NQR_line_MHz": 11.3}, "C1": {"Vzz_1e21_V_per_m2": -1.94, "asymmetry": 0.88}, "C2": {"Vzz_1e21_V_per_m2": 4.42, "asymmetry": 0.69}, "C3": {"Vzz_1e21_V_per_m2": 2.43, "asymmetry": 0.27}, "C4": {"Vzz_1e21_V_per_m2": -3.96, "asymmetry": 0.99}, "C5": {"Vzz_1e21_V_per_m2": -1.84, "asymmetry": 0.86}, "C6": {"Vzz_1e21_V_per_m2": 2.41, "asymmetry": 0.23}, "C7": {"Vzz_1e21_V_per_m2": -3.82, "asymmetry": 0.93}, "C8": {"Vzz_1e21_V_per_m2": 4.23, "asymmetry": 0.71}, "N1": {"Vzz_1e21_V_per_m2": -6.04, "asymmetry": 0.27, "isotope": "14N", "quadrupole_coupling_size_MHz": 2.99, "highest_NQR_line_MHz": 2.44}, "N2": {"Vzz_1e21_V_per_m2": 3.16, "asymmetry": 0.77, "isotope": "14N", "quadrupole_coupling_size_MHz": 1.56, "highest_NQR_line_MHz": 1.47}, "N3": {"Vzz_1e21_V_per_m2": -6.78, "asymmetry": 0.11, "isotope": "14N", "quadrupole_coupling_size_MHz": 3.35, "highest_NQR_line_MHz": 2.61}, "N4": {"Vzz_1e21_V_per_m2": 3.06, "asymmetry": 0.62, "isotope": "14N", "quadrupole_coupling_size_MHz": 1.51, "highest_NQR_line_MHz": 1.37}, "H1": {"Vzz_1e21_V_per_m2": 2.7, "asymmetry": 0.05, "isotope": "2H", "quadrupole_coupling_size_MHz": 0.187, "highest_NQR_line_MHz": 0.142}, "H2": {"Vzz_1e21_V_per_m2": 2.58, "asymmetry": 0.19, "isotope": "2H", "quadrupole_coupling_size_MHz": 0.178, "highest_NQR_line_MHz": 0.142}, "H3": {"Vzz_1e21_V_per_m2": 2.85, "asymmetry": 0.06, "isotope": "2H", "quadrupole_coupling_size_MHz": 0.197, "highest_NQR_line_MHz": 0.151}, "H4": {"Vzz_1e21_V_per_m2": 2.86, "asymmetry": 0.05, "isotope": "2H", "quadrupole_coupling_size_MHz": 0.198, "highest_NQR_line_MHz": 0.151}, "H5": {"Vzz_1e21_V_per_m2": 2.45, "asymmetry": 0.19, "isotope": "2H", "quadrupole_coupling_size_MHz": 0.169, "highest_NQR_line_MHz": 0.135}, "H6": {"Vzz_1e21_V_per_m2": 2.71, "asymmetry": 0.06, "isotope": "2H", "quadrupole_coupling_size_MHz": 0.187, "highest_NQR_line_MHz": 0.143}, "H7": {"Vzz_1e21_V_per_m2": 2.72, "asymmetry": 0.08, "isotope": "2H", "quadrupole_coupling_size_MHz": 0.188, "highest_NQR_line_MHz": 0.145}, "H8": {"Vzz_1e21_V_per_m2": 2.65, "asymmetry": 0.04, "isotope": "2H", "quadrupole_coupling_size_MHz": 0.183, "highest_NQR_line_MHz": 0.139}, "S1": {"Vzz_1e21_V_per_m2": 19.3, "asymmetry": 0.42, "isotope": "33S", "quadrupole_coupling_size_MHz": 32.4, "highest_NQR_line_MHz": 16.7}, "S2": {"Vzz_1e21_V_per_m2": 18.9, "asymmetry": 0.5, "isotope": "33S", "quadrupole_coupling_size_MHz": 31.7, "highest_NQR_line_MHz": 16.5}, "Cl1": {"Vzz_1e21_V_per_m2": 6.41, "asymmetry": 0.55, "isotope": "35Cl", "quadrupole_coupling_size_MHz": 12.7, "highest_NQR_line_MHz": 6.65}, "Cl2": {"Vzz_1e21_V_per_m2": 6.35, "asymmetry": 0.44, "isotope": "35Cl", "quadrupole_coupling_size_MHz": 12.6, "highest_NQR_line_MHz": 6.48}}}, "ground_state": {"method": "r²SCAN+rVV10", "program": "dft", "energy_above_hull_meV_per_atom": 239, "magnetic_order": "none"}, "notes_on_the_results": {"notes": ["By Löwdin's projections, Cu1's d orbitals hold 9.77 electrons, and dxy + dx²−y² − (dxz + dyz)/2 − dz² is −0.06, with z along the axis of Vzz; Cu2's d orbitals hold 9.77 electrons, and dxy + dx²−y² − (dxz + dyz)/2 − dz² is +0.03, with z along the axis of Vzz. These counts move charge from anions to cations, so they compare only between sites with like neighbours, and to about 0.03 electron. A positive imbalance makes Vzz more positive, but uneven p orbitals, which aren't counted, often outweigh it.", "Where the asymmetry is near 1, Vzz's sign and axis say little.", "The remaining notes are on the crystal's structure and ground state.", "Its volume ends 5% smaller than in the measured structure from which it began. The calculation leaves out thermal and zero-point expansion."]}, "run_times": {"this_property": ["r²SCAN+rVV10 single point with electric field gradients (52 atoms, 75 k-points): 38 s on 16 vCPUs (AMD EPYC).", "r²SCAN+rVV10 single point (52 atoms, 75 k-points): 52 s on 16 vCPUs (AMD EPYC).", "Together these used 24 vCPU-minutes."]}}